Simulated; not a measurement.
{"formula": "Cs5As2Cl2", "space_group": "Cmce", "property": "relaxed structure and formation energy", "method": {"name": "r²SCAN+rVV10", "program": "dft", "known_error": "On compounds with a large volume per atom in our tests, it missed measured formation enthalpies by 0.06 eV per atom and volumes by 1.7% on average. Its competing phases and elements may have used any of our builds. Put on one zero, their energies agreed within 0.13 meV per atom in nine of ten, but about one magnetic run in fifty ended in another state."}, "notes": ["A learned potential took the relaxation's first steps, and DFT finished it. No distortion of lower symmetry was looked for, except any that an order of spins or orbitals brings, so the crystal may be unstable against one.", "The hull is built from a list of measured and predicted phases of these elements, in the same method. Most of those were relaxed by a learned potential and then loosely by DFT, which in a few left the potential's cell as it was.", "A label such as Cs1 counts that element's sites, in the structure's order.", "The formation energy is relative to bcc Cs, grey As and Cl₂ molecules.", "Our list of phases has no other structure of this formula, so none was compared.", "Its gap is called direct or indirect in the zone of the magnetic cell, which is twice as large as the crystal's primitive cell and folds its bands.", "r²SCAN+rVV10 can choose the wrong magnetic order, or give one to a crystal that really has none."], "caution": "Some of these results are doubtful; see the notes after them.", "structure": {"cell": {"a": 18.199, "b": 8.901, "c": 8.928}, "sites": [["Cs", "4a", 0, 0, 0], ["Cs", "16g", 0.1446, 0.1755, 0.3266], ["As", "8f", 0, 0.095, 0.595], ["Cl", "8d", 0.2027, 0, 0]], "relaxed_in": "r²SCAN+rVV10", "before_relaxation": {"source": "a calculated one from the Alexandria database", "space_group": "Cmce", "cell": {"a": 18.564, "b": 9.184, "c": 9.214}, "sites": [["Cs", "4a", 0, 0, 0], ["Cs", "16g", 0.1424, 0.1742, 0.3285], ["As", "8f", 0, 0.0937, 0.5939], ["Cl", "8d", 0.2006, 0, 0]]}}, "values": {"formation_energy_eV_per_atom": -1.351, "energy_above_hull_meV_per_atom": 16, "cohesive_energy_eV_per_atom": 2.76, "band_gap_eV": 0.34, "gap_is_direct": false, "least_direct_gap_eV": 0.36, "density_g_per_cm3": 4.07, "volume_Å3_per_atom": 40.17, "magnetic_order": "antiferromagnetic", "kind_of_order_is_decided_in_this_method": true, "net_moment_μB_per_formula_unit": 0.0, "dimensions_of_bonding": 3, "is_polar": false, "nearest_neighbours_Å": {"As–As": 2.4, "Cs–Cl": 3.44}, "neighbours": {"Cs1": "2 Cl at 3.69 Å and 4 As (2 at 3.70 and 2 at 3.71 Å) [CsCl₂As₄ octahedron]", "Cs2": "3 Cl (1 at 3.44, 1 at 3.47 and 1 at 3.54 Å) and 3 As (1 at 3.63, 1 at 3.64 and 1 at 3.92 Å)", "As": "1 As at 2.40 Å and 8 Cs at 3.63 to 3.92 Å", "Cl": "7 Cs at 3.44 to 3.69 Å"}, "lowest_mixture_of_other_formulas": [{"formula": "CsCl", "space_group": "Pm-3m", "share_of_atoms": 0.444, "formation_energy_eV_per_atom": -2.341, "structure_is_from": "the Materials Project"}, {"formula": "Cs5As4", "space_group": "C2/m", "share_of_atoms": 0.333, "formation_energy_eV_per_atom": -0.624, "structure_is_by_analogy": true}, {"formula": "Cs2As", "space_group": "Pnma", "share_of_atoms": 0.222, "formation_energy_eV_per_atom": -0.535, "structure_is_by_analogy": true}], "energy_above_that_mixture_meV_per_atom": 16}, "notes_on_the_results": {"notes": ["The relaxed crystal is itself among the listed phases, one from Alexandria.", "In r²SCAN+rVV10, a gap as narrow as this crystal's is often half the real one, or less."]}, "run_times": {"relaxation_and_ground_state": ["The learned potential PET-MAD, first guess at the structure, which DFT may not use (18 atoms): 14 s on 4 vCPUs (Intel Xeon).", "r²SCAN+rVV10 single point, 13 runs: from 9 s to 56 s (both of those: 18 atoms, 48 k-points, spin-polarised, light settings) on 16 vCPUs, summing to 5.4 min.", "r²SCAN+rVV10 relaxation, 3 runs (spin-polarised): from 34 s (18 atoms, 48 k-points, 6 steps) to 2.4 min (36 atoms, 72 k-points, 4 steps) on 16 vCPUs, summing to 3.8 min.", "r²SCAN+rVV10 single point with band energies, 3 runs (36 atoms, 72 k-points, spin-polarised): from 71 s (bands at 15 k-points) to 5.2 min (bands at 52 k-points) on 16 vCPUs, summing to 8.8 min.", "Together these used 4.8 vCPU-hours."]}}